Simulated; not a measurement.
{"formula": "Li4CoF6", "space_group": "Cmcm", "property": "magnetic ground state among collinear orders", "method": {"name": "r²SCAN+U (U = 2.3 eV on Co)", "program": "dft", "known_error": "On oxides and halides with a U in our tests, it told rightly whether a magnet has a net moment or is an antiferromagnet in 158 of 184, missed measured ordered moments by 0.3 μB on average, and gave an order to 10 of 11 that really have none. Its competing phases and elements may have used any of our builds. Put on one zero, their energies agreed within 0.13 meV per atom in nine of ten, but about one magnetic run in fifty ended in another state."}, "notes": ["The moments are spins alone, and a site's is that within a sphere whose radius is about 0.4 of its atom's shortest bond.", "A label such as F2 counts that element's sites, in the structure's order.", "In our tests on five chlorides and bromides, the gap in r²SCAN with a U was up to 1.5 eV too narrow. We have tested no fluoride, whose gap may be several eV too narrow."], "caution": "Some of these results are doubtful; see the notes after them.", "structure": {"cell": {"a": 2.82, "b": 9.385, "c": 14.564}, "sites": [["Li", "8f", 0, 0.104, 0.124], ["Li", "8f", 0, 0.3633, 0.041], ["Co", "4c", 0, 0.8547, 0.25], ["F", "4a", 0, 0, 0], ["F", "4c", 0, 0.1986, 0.25], ["F", "8f", 0, 0.2731, 0.5818], ["F", "8f", 0, 0.4546, 0.1642]], "relaxed_in": "r²SCAN+U (U = 2.3 eV on Co)", "starting_structure": "a calculated one from the Alexandria database"}, "values": {"magnetic_order": "ferromagnetic", "kind_of_order_is_decided_in_this_method": false, "net_moment_μB_per_formula_unit": 3.0, "magnetisation_T": 0.36, "site_moments_μB": {"Co": 2.64, "F2": 0.06, "F4": 0.05}, "list_of_orders": [{"order": "spins opposed in none of the Co–Co pairs at 2.82 Å, none at 4.90 Å and all at 7.67 Å", "energy_meV_per_magnetic_atom": 0.0}, {"order": "spins opposed in none of the Co–Co pairs at 2.82 Å, none at 4.90 Å and half at 7.67 Å", "energy_meV_per_magnetic_atom": 0.0}, {"order": "parallel spins", "energy_meV_per_magnetic_atom": 0}, {"order": "spins opposed in none of the Co–Co pairs at 2.82 Å, all at 4.90 Å and none at 7.67 Å", "energy_meV_per_magnetic_atom": 0.2}, {"order": "spins opposed in all of the Co–Co pairs at 2.82 Å, half at 4.90 Å and half at 7.67 Å", "energy_meV_per_magnetic_atom": 2.7}]}, "ground_state": {"method": "r²SCAN+U", "program": "dft", "energy_above_hull_meV_per_atom": 37}, "notes_on_the_results": {"notes": ["By their coarse meshes of k-points, the list's energies can be several meV off.", "The magnetic order is undecided, since the lowest states are too close to rank with confidence. One of them has opposed spins and no net moment, and the values are for another.", "This is the lowest state found from nine collinear starts. The list's distances and energies, per Co, are from rougher runs with fewer k-points, on the structure relaxed from parallel spins. With the full k-points, and relaxed only where that promised a gain, the best other state lies within 0.1 meV per Co of it. In the rougher runs, an opposed order at +1.2 meV per Co has a gap in r²SCAN+U that is 0.15 eV wider than parallel spins'. The list leaves out further states, from +0.2 up.", "The electrons with a U may settle in several states, and this is the lowest that a search found in this cell."]}}